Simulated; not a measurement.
{"title": "The residual resistivity of CuAl2 (θ phase) with S on sites of Al, 2.9 for each 100 of all its sites, which is 4% of its Al sites", "composition, at.%": {"Cu": 33.3, "Al": 63.8, "S": 2.9}, "the perfect crystal": "CuAl2 (θ phase), I4/mcm (140)", "series": ["The residual resistivity of CuAl2 (θ phase) with S on sites of Al", "The residual resistivity of CuAl2 (θ phase) with defects, about 3 for each 100 of all the crystal's sites", "The residual resistivity of aluminides with S on sites of Al, about 3 for each 100 of all the crystal's sites"], "method": "The Kubo–Greenwood formula, summed by our own script on the levels and velocities of plane-wave PAW DFT in VASP 6.6.1, in r²SCAN, PBEsol and LDA, all on structures that PBEsol relaxed at 400 eV on 2×2×2 k-points. Each method has one self-consistent run on each cell, on 8 other inequivalent k-points, at 400 eV, with a Gaussian smearing of 0.1 eV and the PBE PAW datasets Al, S and Cu. The runs have no spin, and no moments were tried. A periodic cell conducts perfectly by itself, so each one's conductivity, as a mean over directions, was summed with an added scattering rate η of 0.1 to 0.5 eV (a Lorentzian's half width), and fitted to 1/(ρ + aη) + cη. The result is the cells' mean ρ, and the extrapolation is our own. The atoms are at rest, so it leaves out phonons, as well as grain boundaries, surfaces, spin–orbit coupling and localisation beyond the cell.", "structures found by": "Three supercells of different shapes each had 70 Cu and 140 Al sites. In each, 6 random Al atoms were replaced by S. Each cell was shaken and relaxed on the learned potential PET-MAD, and PBEsol then relaxed its atoms and its cell. The disorder is frozen in, and wasn't annealed. We didn't calculate whether the crystal would hold so much, or would hold it in this form, so a real film may instead have other defects, clusters or a second phase.", "our tests": "We compared about 680 of our results with about 3 defects for each 100 sites, in PBEsol, with the dilute limit by another method and program, which they needn't match exactly. In hosts with ample carriers, about 530 defects with no spin gave a median of 0.99 times that limit, with four fifths between 0.78 and 1.22 times, and all between 0.3 and 2.5. Another 70 weak scatterers, whose limit is under 5 µΩ·cm, gave 0.8 to 2.3 times, and 34 that were run with spin 0.2 to 1.9. In semimetals and other hosts with few carriers, 46 gave 0.1 to 3.3 times. That leaves out the cases that we call unresolved and ten whose guests lay in another place, and no larger amount was compared. The functionals share these errors, so their spread is no bound on them.", "lab check": "This method narrowly passed its lab check on crystals. r²SCAN (or PBEsol, for three with moments) was off by a factor of 1.32 on average, where our limit for passing is 1.35, against the measured residual resistivities of 21 crystals with 2 to 26% of vacancies or solutes. It gave 0.6 to 1.3 times the measured value, but 3.5 times for one nitride whose perfect crystal is unstable. It put in the right order all ten pairs that differ only in amount, and whose measured values differ by over 20%. None had interstitials or exchanged atoms, and none was of NiAl, TiN, Ru, Mo, Rh or Ir.", "doubts": ["Some of these results are doubtful; see the notes after them."], "results": {"r²SCAN": {"the residual resistivity, in µΩ·cm": 26.2, "the same from each cell alone, µΩ·cm": [23.2, 24.7, 30.9], "the same from η of 0.2 to 0.6 eV, µΩ·cm": 27.3, "the same for the perfect crystal, which should give zero, µΩ·cm": 0.8, "states at the Fermi level, per eV and atom": 0.3, "the perfect crystal's states there": 0.29}, "PBEsol": {"the residual resistivity, in µΩ·cm": 23.9, "the same from each cell alone, µΩ·cm": [21.6, 22.4, 27.5], "the same from η of 0.2 to 0.6 eV, µΩ·cm": 24.9, "the same for the perfect crystal, which should give zero, µΩ·cm": 0.7, "states at the Fermi level, per eV and atom": 0.32, "the perfect crystal's states there": 0.31}, "LDA": {"the residual resistivity, in µΩ·cm": 23.3, "the same from each cell alone, µΩ·cm": [21.2, 21.9, 26.9], "the same from η of 0.2 to 0.6 eV, µΩ·cm": 24.4, "the same for the perfect crystal, which should give zero, µΩ·cm": 0.7, "states at the Fermi level, per eV and atom": 0.32, "the perfect crystal's states there": 0.31}}, "the methods' range, as % of their mean": 12, "the resistivity over the number of defects for each 100 of all the sites, µΩ·cm": {"r²SCAN": 9.2, "PBEsol": 8.4, "LDA": 8.2}, "each element's rough share of the states at the Fermi level within the atoms' spheres, in r²SCAN, %": {"Cu": 54, "Al": 43, "S": 4}, "the relaxed cells, in PBEsol": {"density, g/cm³": 4.5, "the perfect crystal's density, g/cm³": 4.49, "swelling over the perfect crystal with as many sites, % by volume (unsure by 0.5 points or more)": 0.1, "the largest principal strain of any cell against the perfect crystal, at equal volumes, % (unsure by up to 2 points)": 0.6, "rms move of the atoms from their sites, Å": 0.13, "shortest and typical distance from an atom of the first element to the nearest of the second, Å": {"S–S": [3.25, 5.32], "S–Cu": [2.31, 2.46], "S–Al": [2.35, 2.44], "Cu–Cu": [2.38, 2.42], "Cu–Al": [2.4, 2.53], "Al–Al": [2.62, 2.7]}}, "the first cell": {"vectors, Å": [[-11.982, -6.001, 4.836], [-5.978, 11.954, -4.862], [-3.023, -8.966, -12.114]], "atoms, Å": [["Al", -15.93, -6.95, -7.29], ["Al", -15.89, -5.09, -9.73], ["Al", -17.03, -3.96, -7.21], ["Al", -14.01, 0.99, -12.13], ["Al", -13.0, -3.94, -9.7], ["Al", -13.06, -1.98, -12.05], ["Al", -14.01, -0.91, -9.66], ["Al", -5.04, -8.02, -9.7], ["Al", -9.92, -0.91, -12.06], ["Al", -9.9, 0.97, -14.56], ["Al", -10.98, 1.99, -12.14], ["Al", -14.01, -5.06, -7.27], ["Al", -12.99, -10.0, -4.84], ["Al", -13.0, -8.08, -7.26], ["Al", -14.02, -6.98, -4.87], ["Al", -11.05, -2.05, -9.67], ["Al", -9.95, -5.04, -9.77], ["Al", -11.07, -3.91, -7.24], ["Al", -8.0, 0.97, -12.13], ["Al", -7.0, -3.95, -9.78], ["Al", -7.0, -2.02, -12.15], ["Al", -8.02, -1.01, -9.69], ["Al", -8.25, -5.23, -7.27], ["Al", -12.94, 2.04, -9.7], ["Al", -6.89, -8.07, -7.27], ["Al", -8.02, -6.93, -4.76], ["Al", -5.05, -2.03, -9.77], ["Al", -9.98, 4.94, -12.14], ["Al", -3.99, -5.05, -9.73], ["Al", -11.1, -8.09, -4.82], ["Al", -15.88, -0.93, -7.23], ["Al", -15.91, 0.99, -9.74], ["Al", -16.99, 1.99, -7.36], ["Al", -13.98, 0.97, -7.28], ["Al", -12.93, -3.96, -4.86], ["Al", -12.95, -2.03, -7.28], ["Al", -13.98, -0.99, -4.85], ["Al", -11.03, 3.94, -9.71], ["Al", -9.93, -1.02, -7.27], ["Al", -9.93, 0.92, -9.7], ["Al", -11.03, 2.02, -7.27], ["Al", -2.07, -5.09, -7.25], ["Al", -6.94, 2.02, -9.69], ["Al", -6.99, 3.95, -12.03], ["Al", -8.06, 4.98, -9.67], ["Al", -11.01, -2.06, -4.86], ["Al", -9.97, -6.95, -2.4], ["Al", -9.94, -5.02, -4.76], ["Al", -11.04, -3.97, -2.4], ["Al", -8.03, 0.88, -7.29], ["Al", -6.95, -3.94, -4.76], ["Al", -6.86, -2.19, -7.28], ["Al", -8.02, -0.99, -4.87], ["Al", -17.02, -2.06, -4.85], ["Al", -3.91, -0.93, -7.28], ["Al", -15.92, -5.07, -4.85], ["Al", -5.02, 1.99, -7.28], ["Al", -5.0, -2.04, -4.78], ["Al", -9.97, 4.98, -7.28], ["Al", -4.0, -5.02, -4.88], ["Al", -5.04, -3.94, -2.43], ["Al", -14.0, -5.04, -2.45], ["Al", -12.95, -8.05, -2.49], ["Al", -2.09, -0.88, -4.83], ["Al", -17.12, 3.8, -4.86], ["Al", -15.91, -0.96, -2.43], ["Al", -15.86, 0.89, -4.86], ["Al", -16.97, 2.02, -2.38], ["Al", -8.06, -5.04, -2.42], ["Al", -12.92, 2.04, -4.88], ["Al", -12.94, 3.92, -7.27], ["Al", -14.02, 5.01, -4.85], ["Al", -14.0, 0.94, -2.44], ["Al", -12.97, -3.98, -0.01], ["Al", -12.93, -2.05, -2.44], ["Al", -14.03, -0.97, -0.04], ["Al", -11.0, 3.94, -4.84], ["Al", -9.95, -0.97, -2.44], ["Al", -9.92, 0.96, -4.84], ["Al", -10.96, 2.05, -2.43], ["Al", -8.07, 6.89, -7.27], ["Al", -6.93, 1.99, -4.97], ["Al", -6.92, 3.9, -7.31], ["Al", -8.08, 5.04, -5.0], ["Al", -11.06, -2.07, 0.0], ["Al", -15.94, 5.0, -2.47], ["Al", -9.97, -5.05, 0.0], ["Al", -11.07, -3.95, 2.39], ["Al", -8.07, 0.93, -2.45], ["Al", -6.96, -3.95, -0.02], ["Al", -6.94, -2.02, -2.43], ["Al", -8.04, -0.95, 0.01], ["Al", -5.03, 3.94, -4.96], ["Al", -3.96, -0.94, -2.39], ["Al", -3.99, 0.99, -4.85], ["Al", -5.16, 2.16, -2.44], ["Al", -2.07, 0.97, -2.43], ["Al", -6.88, 8.06, -4.93], ["Al", -0.96, -2.01, -2.35], ["Al", -2.04, -0.96, 0.04], ["Al", -14.02, 6.9, -2.46], ["Al", -12.89, 2.05, -0.01], ["Al", -12.9, 3.92, -2.47], ["Al", -17.03, -3.97, -12.23], ["Al", -5.03, -2.04, -0.02], ["Al", -9.87, 5.18, -2.43], ["Al", -10.0, 6.94, -4.93], ["Al", -11.07, 8.06, -2.46], ["Al", -14.01, -4.99, -12.14], ["Al", -13.01, -9.96, -9.7], ["Al", -9.93, 0.97, -0.01], ["Al", -14.01, -6.98, -9.69], ["Al", -6.94, 2.01, 0.07], ["Al", -11.16, -3.87, -11.99], ["Al", -16.95, 3.97, -0.04], ["Al", -3.93, 5.1, -2.46], ["Al", -15.93, 0.95, -0.01], ["Al", -8.0, -0.94, -14.56], ["Al", -11.08, -8.07, -9.72], ["Al", -15.91, -0.89, -12.21], ["Al", -10.01, -10.98, -9.69], ["Al", -11.06, -9.99, -7.25], ["Al", -8.06, -5.03, -12.09], ["Al", -6.93, -9.95, -9.71], ["Al", -3.95, 0.96, -0.04], ["Al", -8.02, -6.95, -9.78], ["Al", -17.03, -7.99, -9.72], ["Al", -3.99, -6.91, -12.14], ["Al", -12.97, -2.04, 2.39], ["Al", -5.09, -3.92, -12.12], ["Al", -14.05, -11.02, -7.29], ["Al", -18.8, -3.83, -9.71], ["Al", -18.96, -2.08, -12.23], ["Al", -14.09, -12.91, -4.84], ["S", -17.06, -2.06, -9.72], ["S", -9.97, -6.95, -7.32], ["S", -5.2, -3.99, -7.48], ["S", -18.84, 2.04, -4.82], ["S", -8.11, 6.9, -2.45], ["S", -6.91, 3.88, -2.39], ["Cu", -17.96, -5.94, -8.51], ["Cu", -6.0, 0.0, -10.91], ["Cu", -15.09, -2.96, -10.9], ["Cu", -15.0, -3.01, -8.49], ["Cu", -11.98, -0.04, -13.34], ["Cu", -11.99, 0.01, -10.91], ["Cu", -15.0, -9.02, -6.04], ["Cu", -15.04, -9.03, -3.6], ["Cu", -11.98, -5.99, -8.48], ["Cu", -11.95, -6.02, -6.07], ["Cu", -9.05, -2.98, -10.95], ["Cu", -8.98, -3.07, -8.49], ["Cu", -9.0, -8.91, -6.07], ["Cu", -14.97, 3.0, -8.51], ["Cu", -6.09, -5.99, -8.48], ["Cu", -6.07, -5.98, -6.06], ["Cu", -17.97, -0.07, -8.49], ["Cu", -17.96, -0.01, -6.07], ["Cu", -14.98, -3.02, -6.08], ["Cu", -14.99, -3.0, -3.66], ["Cu", -11.95, 0.0, -8.48], ["Cu", -11.95, -0.02, -6.06], ["Cu", -9.01, 2.96, -10.9], ["Cu", -8.99, 2.94, -8.49], ["Cu", -11.99, -6.01, -3.65], ["Cu", -12.0, -6.05, -1.21], ["Cu", -8.94, -3.08, -6.07], ["Cu", -8.99, -2.98, -3.62], ["Cu", -5.99, -0.07, -8.49], ["Cu", -5.97, -0.11, -6.08], ["Cu", -5.98, -5.98, -3.64], ["Cu", -12.01, 5.96, -6.08], ["Cu", -2.94, -2.97, -6.03], ["Cu", -2.96, -2.99, -3.63], ["Cu", -5.98, 6.01, -8.49], ["Cu", -6.01, 5.98, -6.08], ["Cu", -15.02, 2.97, -6.07], ["Cu", -14.99, 2.96, -3.66], ["Cu", -14.96, -3.02, -1.24], ["Cu", -3.06, 3.02, -3.65], ["Cu", -11.96, 0.01, -3.64], ["Cu", -11.96, 0.0, -1.23], ["Cu", -8.98, 2.95, -6.08], ["Cu", -8.93, 3.06, -3.65], ["Cu", -12.0, -6.04, 1.2], ["Cu", -12.02, -5.97, 3.63], ["Cu", -9.0, -2.99, -1.2], ["Cu", -9.0, -3.01, 1.21], ["Cu", -6.0, 0.04, -3.64], ["Cu", -6.02, 0.06, -1.22], ["Cu", -8.97, 8.96, -6.07], ["Cu", -8.94, 8.9, -3.65], ["Cu", -14.92, 2.96, -1.24], ["Cu", -17.98, -5.94, -10.92], ["Cu", -11.96, 5.98, -3.65], ["Cu", -11.97, 6.0, -1.23], ["Cu", -11.99, -0.02, 1.19], ["Cu", -15.03, -8.99, -8.49], ["Cu", -8.92, 3.05, -1.22], ["Cu", -12.0, -5.99, -10.9], ["Cu", -6.02, 5.98, -3.67], ["Cu", -9.07, -3.0, -13.37], ["Cu", -12.03, -11.99, -8.48], ["Cu", -12.01, -12.04, -6.06], ["Cu", -8.99, -9.01, -10.9], ["Cu", -8.98, -8.96, -8.49], ["Cu", -3.05, 3.03, -1.24], ["Cu", -5.99, -5.99, -10.92], ["Cu", -8.94, 3.01, -15.76], ["Cu", -8.93, 2.97, -13.35]]}, "notes_on_the_results": {"doubts": ["In the relaxation up to 4 of a cell's atoms on sites moved by over 0.6 Å, so many of its defects may have changed their form, and the name says only how they began."]}, "run_times": ["relaxations with the learned potential PET-MAD, and not DFT, 4 runs (210 atoms): 43 to 85 s each on 4 vCPUs (AMD EPYC, Intel Xeon).", "PBEsol relaxation, in VASP, 6 runs (210 atoms): 405 to 6,410 s each on 32 vCPUs (AMD EPYC, Intel Xeon).", "r²SCAN single point with optical matrix elements, in VASP, 6 runs (210 atoms): 1,344 to 3,854 s each on 32 vCPUs (AMD EPYC, Intel Xeon).", "PBEsol single point with optical matrix elements, in VASP, 6 runs (210 atoms): 1,327 to 2,368 s each on 32 vCPUs (AMD EPYC, Intel Xeon).", "LDA single point with optical matrix elements, in VASP, 6 runs (210 atoms): 1,351 to 2,606 s each on 32 vCPUs (AMD EPYC)."]}